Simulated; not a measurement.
{"formula": "Y3ScMg6", "space_group": "P2_1/m", "property": "magnetic ground state among collinear orders", "method": {"name": "r²SCAN", "program": "dft", "known_error": "On metals with no moment on V to Ni or in an f shell in our tests, it told rightly whether a magnet has a net moment or is an antiferromagnet in 4 of 7, gave moments to 7 of 18 that have no magnetic order, and made weak magnets' moments several times too large. Its competing phases and elements may have used any of our builds. Put on one zero, their energies agreed within 0.13 meV per atom in nine of ten, but about one magnetic run in fifty ended in another state."}, "notes": ["The moments are spins alone, and a site's is that within a sphere whose radius is about 0.4 of its atom's shortest bond.", "A label such as Y1 counts that element's sites, in the structure's order.", "The polarisation is averaged over about 0.1 eV."], "caution": "Some of these results are doubtful; see the notes after them.", "structure": {"cell": {"a": 9.199, "b": 5.215, "c": 11.13, "beta": 105.1}, "sites": [["Y", "2e", 0.0427, 0.25, 0.3984], ["Y", "2e", 0.2518, 0.25, 0.0075], ["Y", "2e", 0.8506, 0.25, 0.7898], ["Sc", "2e", 0.4525, 0.25, 0.5977], ["Mg", "2e", 0.1713, 0.25, 0.706], ["Mg", "2e", 0.367, 0.25, 0.3108], ["Mg", "2e", 0.5442, 0.25, 0.8916], ["Mg", "2e", 0.6449, 0.25, 0.1914], ["Mg", "2e", 0.7298, 0.25, 0.4851], ["Mg", "2e", 0.9408, 0.25, 0.0979]], "relaxed_in": "r²SCAN", "starting_structure": "a calculated one from the Alexandria database"}, "values": {"magnetic_order": "ferromagnetic", "kind_of_order_is_decided_in_this_method": false, "net_moment_μB_per_formula_unit": 0.46, "magnetisation_T": 0.021, "site_moments_μB": {"Y1": 0.17, "Y3": 0.08, "Sc": -0.05}, "spin_polarisation_at_fermi_level_percent": 8, "list_of_orders": [{"order": "parallel spins", "energy_meV_per_magnetic_atom": 0}, {"order": "spins opposed in all of the Y1–Y1 pairs at 8.53 Å and none at 9.08 Å", "energy_meV_per_magnetic_atom": 0.5}, {"order": "spins opposed in all of the Y1–Y1 pairs at 8.53 Å and all at 9.08 Å", "energy_meV_per_magnetic_atom": 2.7}, {"order": "spins opposed in none of the Y1–Y1 pairs at 8.53 Å and all at 9.08 Å", "energy_meV_per_magnetic_atom": 4.6}]}, "ground_state": {"method": "r²SCAN", "program": "dft", "energy_above_hull_meV_per_atom": 24}, "notes_on_the_results": {"notes": ["By their coarse meshes of k-points, the list's energies can be several meV off.", "The magnetic order is undecided, since the lowest states are too close to rank with confidence. One of them has opposed spins and no net moment, and the values are for another. DFT often gives a metal weak moments that the real one lacks, so this one's may not be real.", "This is the lowest state found from ten collinear starts. The list's distances and energies, per magnetic atom, are from rougher runs with fewer k-points, on the structure relaxed from parallel spins. With the full k-points, and relaxed only where that promised a gain, the best other state lies 0.3 meV per magnetic atom higher. The list leaves out the state without moments, which lies at +18.4. The atoms that count as magnetic here are 1/3 of the Y."]}}